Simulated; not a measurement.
{"formula": "C14H8Cl4N2OS", "space_group": "P-1", "property": "Bader charges", "method": {"name": "r²SCAN+rVV10, with Bader's analysis of the density", "program": "our DFT code", "known_error": "In our tests on over 100 crystals, our DFT code's and VASP's mean charges of an element differed by 0.01 e in the median, and by about 0.3 e at most, in perchlorates, where our DFT code's match a calculation with all the electrons."}, "notes": ["Sites are numbered by element in the order of the structure's list, and are given only where an element's atoms differ by 0.05 e or more.", "A Bader charge is not an oxidation state: in a salt it's usually smaller, and in an alloy it also counts how the atoms share the space.", "Our own script averages the atoms' charges, and gives any maximum of the density on a bond between two like atoms of a non-metal or metalloid to those atoms."], "caution": "The crystal's structure or ground state is in some doubt; see the notes after the results.", "values": {"mean_charges_e": {"C": 0.21, "H": 0.08, "O": -1.16, "N": -1.35, "S": 1.28, "Cl": -0.24}, "charges_of_unlike_sites_e": {"C1": -0.01, "C2": 0.45, "C3": 0.51, "C4": -0.03, "C5": -0.03, "C6": -0.01, "C7": -0.03, "C8": 1.14, "C9": 0.15, "C10": 0.15, "C11": 0.63, "C12": -0.22, "C13": 0.12, "C14": 0.07, "H1": 0.04, "H2": 0.09, "H3": 0.05, "H4": 0.11, "H5": 0.1, "H6": 0.09, "H7": 0.13, "H8": 0.05, "N1": -1.42, "N2": -1.28, "Cl1": -0.16, "Cl2": -0.18, "Cl3": -0.18, "Cl4": -0.46}, "mean_basin_volumes_Å3": {"C": 9.1, "H": 6.5, "O": 14.0, "N": 15.3, "S": 17.9, "Cl": 30.0}}, "structure": {"cell": {"a": 6.864, "b": 9.583, "c": 12.029, "alpha": 94.46, "beta": 107.35, "gamma": 101.16}, "sites": [["C", "2i", 0.2, 0.0601, 0.1525], ["C", "2i", 0.2074, 0.3626, 0.9876], ["C", "2i", 0.2092, 0.2013, 0.1279], ["C", "2i", 0.2151, 0.0308, 0.2645], ["C", "2i", 0.2338, 0.3124, 0.2169], ["C", "2i", 0.2383, 0.141, 0.3549], ["C", "2i", 0.2474, 0.2814, 0.3293], ["C", "2i", 0.251, 0.1063, 0.4725], ["C", "2i", 0.2486, 0.7838, 0.6082], ["C", "2i", 0.2561, 0.7364, 0.715], ["C", "2i", 0.2619, 0.9319, 0.5967], ["C", "2i", 0.2788, 0.0249, 0.6981], ["C", "2i", 0.2807, 0.8353, 0.8148], ["C", "2i", 0.2901, 0.9786, 0.8064], ["H", "2i", 0.0808, 0.4069, 0.0029], ["H", "2i", 0.1807, 0.9751, 0.0826], ["H", "2i", 0.1909, 0.354, 0.8944], ["H", "2i", 0.2092, 0.9219, 0.2838], ["H", "2i", 0.244, 0.4223, 0.2001], ["H", "2i", 0.2668, 0.3674, 0.3985], ["H", "2i", 0.3051, 0.0532, 0.8826], ["H", "2i", 0.3586, 0.4323, 0.0396], ["O", "2i", 0.1925, 0.2198, 0.0156], ["N", "2i", 0.2446, 0.2154, 0.551], ["N", "2i", 0.2548, 0.9732, 0.4914], ["S", "2i", 0.2824, 0.2024, 0.684], ["Cl", "2i", 0.2242, 0.6674, 0.4875], ["Cl", "2i", 0.2319, 0.5579, 0.7268], ["Cl", "2i", 0.3015, 0.7768, 0.9484], ["Cl", "2i", 0.355, 0.6965, 0.2101]], "relaxed_in": "r²SCAN+rVV10", "starting_structure": "a measured one from the Crystallography Open Database"}, "ground_state": {"method": "r²SCAN+rVV10", "program": "our DFT code", "energy_above_hull_meV_per_atom": 329, "magnetic_order": "none"}, "notes_on_the_results": {"notes": ["The remaining notes are on the crystal's structure and ground state.", "In our tests on crystals of molecules, so narrow a gap in r²SCAN+rVV10 was typically 25 to 40% narrower than HSE06's, which may itself be too narrow."]}, "run_times": {"this_property": ["Our DFT code, r²SCAN+rVV10 single point with Bader charges (60 atoms, 64 k-points): 38 s on 16 vCPUs (Intel Xeon)."]}}